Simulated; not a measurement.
{"formula": "Si3N4", "space_group": "Fd-3m", "property": "the gap in a hybrid made for molecules, with unscreened exchange at long range", "method": {"name": "a long-range corrected hybrid, starting from the crystal as relaxed in r²SCAN", "program": "dft", "settings": {"hybrid": "LC-wPBE"}, "run_in": "LC-ωPBE", "as_run": ["The DFT code calculated the crystal as relaxed in r²SCAN, with no atom moved, in LC-ωPBE, which has no exact exchange at short range and 100% at long range, on PBE."], "in_general": "CAM-B3LYP (Yanai et al., 2004) and LC-ωPBE (Vydrov and Scuseria, 2006) lack a crystal's screening. Spin–orbit coupling and zero-point motion are left out. Allowing for those, in our tests CAM-B3LYP's gaps were 1 to 3 eV too wide in semiconductors and main-group oxides, and LC-ωPBE's 4 to 5, reaching 5 and 7 with partly filled d shells. CAM-B3LYP was within about 1 eV in alkali halides and alkaline-earth fluorides. The DFT code gives the levels and the moments. Our own scripts find the band edges, taking levels between the k-mesh's points from a like hybrid of shorter range."}, "notes": ["The DFT code calculated the crystal as relaxed in r²SCAN, with no atom moved, in LC-ωPBE, which has no exact exchange at short range and 100% at long range, on PBE."], "values": {"band_gap_by_LC-ωPBE_in_eV": 10.15}, "structure": {"origin_choice": 2, "cell": {"a": 7.73}, "sites": [["Si", "8a", 0.125, 0.125, 0.125], ["Si", "16d", 0.5, 0.5, 0.5], ["N", "32e", 0.2574, 0.2574, 0.2574]], "relaxed_in": "r²SCAN", "starting_structure": "a calculated one from the Open Quantum Materials Database"}, "notes_on_the_results": {"notes": ["Band gap (LC-ωPBE): 10.15 eV, indirect, from a point near k = (0.29, 0.29, 0) to Γ. The least direct gap is 10.19 eV, at Γ. r²SCAN's own gap is 4.03 eV, and its least direct gap is 4.05 eV. Here k is in the reciprocal axes of the conventional cell."]}, "run_times": {"this_calculation": ["LC-ωPBE single point (14 atoms, 4×4×4 k-mesh): 10 s on 16 vCPUs (Intel Xeon).", "The DFT code, double-range-separated hybrid single point with band energies (14 atoms, 4×4×4 k-mesh, bands at 1 k-point): 7 s on 16 vCPUs (AMD EPYC).", "Together these used 4.5 vCPU-minutes."]}}